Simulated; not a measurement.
{"formula": "Y6IrSi2", "space_group": "P-62m", "property": "relaxed structure and formation energy", "method": {"name": "r²SCAN", "program": "dft", "known_error": "On alloys and other crystals with few anions or none in our tests, it missed measured formation enthalpies by 0.05 eV per atom and volumes by 1.5% on average. Its competing phases and elements may have used any of our builds. Put on one zero, their energies agreed within 0.13 meV per atom in nine of ten, but about one magnetic run in fifty ended in another state."}, "notes": ["A learned potential took the relaxation's first steps, and DFT finished it. No distortion of lower symmetry was looked for, except any that an order of spins or orbitals brings, so the crystal may be unstable against one.", "The values with spin–orbit coupling rest on a further run, with no atom moved and the spins started along c. All the others leave it out.", "The hull is built from a list of measured and predicted phases of these elements, in the same method. Most of those were relaxed by a learned potential and then loosely by DFT, which in a few left the potential's cell as it was.", "In our tests the cohesive energies of 22 transition metals missed by 0.4 eV per atom on average, and a compound carries its elements' errors in proportion.", "The states at the Fermi level are averaged over about 0.1 eV.", "A label such as Y1 counts that element's sites, in the structure's order.", "The formation energy is relative to hcp Y (ferromagnetic in r²SCAN, unlike the real metal; the moments lower that metal by about 40 meV per Y atom), fcc Ir and diamond Si.", "Our list of phases has no other structure of this formula, so none was compared.", "r²SCAN can give a metal moments that are too large, or that the real one lacks, and can choose the wrong order."], "structure": {"cell": {"a": 7.817, "c": 4.274}, "sites": [["Y", "3f", 0.4049, 0, 0], ["Y", "3g", 0.7461, 0, 0.5], ["Ir", "1a", 0, 0, 0], ["Si", "2d", "1/3", "2/3", 0.5]], "relaxed_in": "r²SCAN", "before_relaxation": {"source": "a calculated one from the Open Quantum Materials Database", "space_group": "P-62m", "cell": {"a": 7.798, "c": 4.276}, "sites": [["Y", "3f", 0.4063, 0, 0], ["Y", "3g", 0.7468, 0, 0.5], ["Ir", "1a", 0, 0, 0], ["Si", "2d", "1/3", "2/3", 0.5]]}}, "values": {"formation_energy_eV_per_atom": -0.667, "energy_above_hull_meV_per_atom": 64, "cohesive_energy_eV_per_atom": 5.24, "band_gap_eV": 0.0, "states_at_fermi_level_per_eV_per_atom": 0.55, "unenhanced_sommerfeld_coefficient_mJ_per_K2_per_mol_of_atoms": 1.3, "density_g_per_cm3": 5.74, "volume_Å3_per_atom": 25.13, "magnetic_order": "ferromagnetic", "kind_of_order_is_decided_in_this_method": true, "net_moment_μB_per_formula_unit": 1.52, "formation_energy_with_spin_orbit_eV_per_atom": -0.667, "band_gap_with_spin_orbit_eV": 0.0, "states_at_fermi_level_with_spin_orbit_per_eV_per_atom": 0.57, "dimensions_of_bonding": 3, "is_polar": false, "nearest_neighbours_Å": {"Y–Ir": 2.92, "Y–Si": 2.97}, "neighbours": {"Y1": "1 Ir at 3.16 Å, 4 Si at 3.20 Å and 6 Y (2 at 3.42 and 4 at 3.50 Å)", "Y2": "2 Ir at 2.92 Å, 2 Si at 2.97 Å and 8 Y (2 at 3.42, 2 at 3.44 and 4 at 3.50 Å)", "Ir": "9 Y (6 at 2.92 and 3 at 3.16 Å) [tricapped trigonal prism]", "Si": "9 Y (3 at 2.97 and 6 at 3.20 Å)"}, "lowest_mixture_of_other_formulas": [{"formula": "Y5Si3", "space_group": "P6_3/mcm", "share_of_atoms": 0.593, "formation_energy_eV_per_atom": -0.784, "structure_is_from": "the Materials Project"}, {"formula": "Y5Ir2", "space_group": "C2/c", "share_of_atoms": 0.389, "formation_energy_eV_per_atom": -0.685, "structure_is_from": "the Materials Project"}, {"formula": "Y", "share_of_atoms": 0.018}], "energy_above_that_mixture_meV_per_atom": 64}, "run_times": {"relaxation_and_ground_state": ["The learned potential PET-MAD, first guess at the structure, which DFT may not use (9 atoms): 15 s on 4 vCPUs (Intel Xeon).", "r²SCAN single point, 9 runs (9 atoms): from 9 s (225 k-points, light settings) to 60 s (225 k-points, spin-polarised, light settings) on 4 vCPUs, summing to 4.4 min.", "r²SCAN single point, 6 runs (spin-polarised): from 16 s (9 atoms, 588 k-points) to 85 s (18 atoms, 162 k-points, light settings) on 16 vCPUs (AMD EPYC), summing to 4.6 min.", "r²SCAN relaxation (9 atoms, 225 k-points, spin-polarised, 4 steps): 19 s on 16 vCPUs (AMD EPYC).", "r²SCAN relaxation (9 atoms, 225 k-points, 4 steps): 17 s on 4 vCPUs (AMD EPYC).", "r²SCAN single point with band energies (9 atoms, 588 k-points, bands at 116 k-points, spin-polarised): 38 s on 16 vCPUs (AMD EPYC).", "r²SCAN single point with density of states (9 atoms, 112 k-points, 896-point k-mesh for the density of states, spin-polarised): 10 s on 16 vCPUs (AMD EPYC).", "r²SCAN+SOC single point with density of states (9 atoms, 112 k-points, 896-point k-mesh for the density of states): 35 s on 16 vCPUs (AMD EPYC).", "Together these used 2.0 vCPU-hours."]}}